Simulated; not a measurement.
{"material": "amorphous SiO₂/largely crystalline HfO₂ with an oxide layer of 50% B and 50% Sc", "family": "dipole layers between amorphous silica and largely crystalline hafnia", "design": {"dopant": "B", "codopant": "Sc", "share": 50}, "added_cations_1e14_per_cm2": {"B": 3.63, "Sc": 3.63}, "method": "Learned potentials made this structure. NEP89 quenched the two films, and PET-MAD relaxed them, and then, with every mass set to 25 u, melted the middle of the stack at 5000 K, held it at 3200 K for 4.5 ps, cooled it to 1400 K in 9 ps and then to 100 K, and relaxed it. r²SCAN at 500 eV (PAW, Γ point, dipole correction) then relaxed it for up to 12 steps, towards 0.12 eV/Å. Atoms tagged 0 stayed where the potentials put them, and those tagged 2 moved as one body. The undoped stacks' and crystalline oxides' values were calculated beforehand in the DFT code, with the same PAW files. A threshold shift is the vacuum step of a blank, which is the same stack with a layer of HfO₂, less this stack's.", "check_against_measurements": "This method missed its check: for six elements, differences between mean shifts were 0.32 V off, where 0.25 was allowed and predicting no change gives 0.44. That supports a large change's direction, and not its size. The other quantities are unchecked. No measured shift was compared for B. Measured with Sc alone, in other stacks: −0.05 V for a whole film of its oxide, with fixed charge taken out (Adachi et al., ECS Transactions 11(4), 157, 2007).", "limits": "There is no silicon channel, gate metal or fixed charge, and the layer was put at the interface by hand. The potentials have no explicit long-range electrostatics. PET-MAD's energies favour large dipoles more than r²SCAN's do, so it probably exaggerates differences between layers. The slab's free faces can set its gap. The melt's height is fixed by an assumed volume for each oxide, which the added thickness mostly repeats.", "note": "This is one small glass. Its step scatters from glass to glass by 0.6 to 1.2 V, depending on the layer, so only the mean of many is a prediction. A state's shares are as the DFT code divides it among the atoms, and another division would give other shares.", "zero_of_the_shifts": "The blank only adds HfO₂ to HfO₂, which should shift nothing, yet its vacuum step lies 0.26 ± 0.05 V from that of the stack with no layer, for an unknown cause. So the zero of these shifts is unsure by about that much, and those from the blank were mostly more negative than the measured ones. This layer's mean shift is negative from the blank and positive from the stack with no layer, so the calculation doesn't show which way it moves a threshold.", "threshold_shift_of_all_cells_V": {"mean": -0.208, "standard_error": 0.075, "cells": 126, "mean_from_the_stack_with_no_layer": 0.061}, "r2SCAN": {"vacuum_step_hafnia_less_silica_eV": -1.736, "slab_gap_eV": 4.197, "highest_filled_state_shares": {"O": 0.95, "Si": 0.0, "Hf": 0.04, "B": 0.01, "Sc": 0.0}, "lowest_empty_state_shares": {"O": 0.42, "Si": 0.0, "Hf": 0.53, "B": 0.0, "Sc": 0.05}, "threshold_shift_V": -0.125, "largest_force_left_eV_per_angstrom": 0.101, "dopants": {"B": {"effective_coordination_number": 2.96, "oxygen_bond_angstrom": 1.375, "share_of_its_oxygens_on_Si": 0.27, "share_of_its_oxygens_on_Hf": 0.73}, "Sc": {"effective_coordination_number": 4.98, "oxygen_bond_angstrom": 2.09, "share_of_its_oxygens_on_Si": 0.11, "share_of_its_oxygens_on_Hf": 0.94}}, "Si_O_Si_bridges": 45, "oxygens_on_one_Si": 6, "O_O_bonds": 0}, "structure_from_the_learned_potentials": {"cell_angstrom": [10.5, 10.5, 29.0], "elements": "O O O O Si O Si O O O O O Si O O Si Si Si O Si Si O O O Si O Si O O Si O O O Si O O O O O Si Si O O Si O O O O O Si Si O O O O O O Si Si O Si O O O Si Si O O Si O O Si O Hf Hf O O O O O O O O O O O O Hf O O Hf Hf O O O Hf Hf O O Hf O Hf Hf O Hf Hf Hf Hf O O Hf O Hf O O O O O O O O O O Hf O O O O Hf Hf Hf Hf O O O O Hf O Hf O O Hf O O B O O O B Sc O O Sc B O O O Sc O B O O Sc O", "tags": "01001111001000010100011011110001001000001110110010001011111100011010110121211222221112211222122211121112112111222212111121112122211212222221211111111111111111111111", "positions_angstrom": [[7.958, 3.794, 7.822], [6.076, 8.549, 10.265], [5.118, 6.359, 5.522], [9.864, 5.05, 6.272], [2.887, 9.732, 9.705], [2.317, 0.677, 10.137], [3.068, 4.515, 11.292], [6.428, 10.205, 12.261], [9.252, 0.925, 7.974], [0.346, 1.408, 5.841], [4.626, 4.304, 11.74], [6.62, 9.999, 7.836], [1.799, 3.466, 8.785], [5.679, 4.941, 7.611], [5.818, 0.955, 5.663], [1.9, 7.453, 11.364], [1.825, 1.175, 6.518], [6.039, 8.671, 11.909], [1.164, 7.209, 6.729], [4.845, 2.131, 6.214], [5.746, 4.946, 5.978], [6.357, 3.675, 9.862], [6.531, 2.333, 12.004], [1.703, 10.051, 6.524], [0.903, 1.333, 10.594], [2.051, 4.847, 16.247], [7.962, 6.324, 12.002], [9.218, 6.084, 13.002], [5.318, 7.782, 7.852], [0.31, 5.913, 7.303], [3.46, 8.271, 6.177], [0.735, 2.803, 9.921], [8.858, 8.914, 9.003], [5.643, 9.071, 8.785], [4.066, 6.498, 14.498], [2.117, 8.838, 8.603], [7.311, 4.863, 5.514], [4.976, 3.59, 5.462], [1.847, 2.175, 7.806], [2.095, 8.552, 7.004], [9.574, 7.513, 9.638], [6.588, 10.419, 15.735], [7.756, 0.665, 10.203], [9.296, 1.217, 6.344], [2.105, 7.546, 13.0], [3.032, 3.825, 9.772], [4.357, 10.012, 9.103], [9.771, 6.56, 8.329], [8.504, 6.699, 10.528], [6.4, 3.652, 8.295], [5.002, 7.804, 6.252], [8.697, 2.614, 5.768], [0.423, 7.625, 10.619], [8.28, 0.032, 5.795], [10.298, 0.231, 10.184], [8.679, 0.962, 12.68], [2.597, 6.051, 10.944], [8.969, 0.036, 9.294], [7.338, 0.942, 11.762], [2.793, 8.739, 10.95], [6.719, 10.214, 6.199], [3.318, 1.574, 5.94], [5.481, 2.404, 7.724], [0.784, 1.362, 12.219], [10.131, 1.151, 13.333], [8.514, 4.124, 6.326], [4.662, 8.331, 12.67], [6.064, 8.851, 5.574], [6.13, 3.813, 11.436], [7.103, 7.599, 12.483], [1.253, 4.799, 8.036], [3.553, 7.85, 13.749], [6.285, 2.468, 21.714], [7.941, 9.182, 19.575], [7.749, 2.466, 23.107], [8.47, 9.198, 14.777], [10.307, 4.17, 19.85], [1.032, 5.969, 21.717], [1.032, 9.473, 21.714], [1.034, 2.472, 21.724], [9.007, 9.482, 21.516], [3.796, 7.722, 23.473], [1.937, 1.961, 15.389], [9.424, 5.891, 17.208], [6.164, 5.467, 16.941], [6.602, 4.214, 23.536], [3.759, 9.483, 21.518], [4.122, 5.399, 16.124], [5.193, 1.928, 17.724], [3.794, 4.22, 23.484], [5.172, 7.717, 22.008], [7.754, 5.966, 23.106], [10.48, 0.784, 19.901], [1.357, 7.721, 23.526], [9.01, 2.47, 21.525], [5.166, 0.719, 22.006], [7.893, 4.582, 16.761], [2.7, 2.423, 17.951], [4.053, 5.922, 18.122], [10.416, 0.722, 22.009], [6.252, 9.57, 18.52], [0.231, 1.225, 16.242], [4.252, 9.376, 19.148], [6.607, 7.717, 23.532], [2.851, 6.359, 19.574], [6.842, 0.882, 17.512], [7.754, 9.47, 23.103], [4.059, 2.667, 19.403], [1.08, 10.346, 17.31], [7.834, 0.905, 19.346], [2.504, 5.969, 23.103], [6.281, 9.468, 21.718], [2.503, 2.47, 23.111], [9.042, 4.221, 23.48], [3.754, 9.567, 17.186], [1.35, 0.719, 23.535], [4.306, 3.565, 15.524], [2.631, 4.272, 19.723], [2.386, 8.434, 19.352], [7.948, 4.59, 18.993], [9.041, 0.718, 23.481], [10.276, 7.796, 19.977], [5.306, 4.168, 19.895], [9.452, 6.036, 19.294], [6.599, 0.719, 23.532], [4.559, 0.722, 19.927], [3.792, 0.722, 23.48], [1.353, 4.223, 23.538], [10.419, 7.722, 22.004], [8.974, 2.579, 19.237], [0.588, 9.581, 19.05], [10.418, 4.218, 22.012], [8.308, 4.827, 14.841], [9.009, 5.972, 21.52], [9.046, 7.723, 23.473], [3.761, 5.966, 21.52], [2.503, 9.473, 23.101], [3.759, 2.474, 21.526], [5.166, 4.215, 22.011], [7.119, 4.951, 11.996], [6.283, 5.965, 21.721], [0.766, 6.519, 16.3], [4.886, 7.562, 19.892], [7.789, 2.698, 17.42], [7.908, 10.217, 15.497], [3.396, 9.026, 14.891], [0.021, 8.113, 15.303], [10.351, 2.616, 17.676], [9.852, 9.141, 14.793], [6.065, 5.856, 19.045], [9.277, 9.278, 18.236], [0.013, 10.344, 14.338], [3.71, 1.885, 16.296], [9.342, 5.391, 14.172], [1.083, 6.06, 18.435], [8.737, 0.58, 16.221], [7.658, 7.184, 19.376], [1.362, 3.934, 18.26], [2.188, 3.974, 12.537], [3.181, 8.744, 16.234], [10.223, 2.402, 14.358], [2.494, 7.586, 16.539], [1.47, 3.674, 14.337], [0.134, 5.287, 14.7]]}, "structure_after_r2SCAN": {"cell_angstrom": [10.5, 10.5, 29.0], "elements": "O O O O Si O Si O O O O O Si O O Si Si Si O Si Si O O O Si O Si O O Si O O O Si O O O O O Si Si O O Si O O O O O Si Si O O O O O O Si Si O Si O O O Si Si O O Si O O Si O Hf Hf O O O O O O O O O O O O Hf O O Hf Hf O O O Hf Hf O O Hf O Hf Hf O Hf Hf Hf Hf O O Hf O Hf O O O O O O O O O O Hf O O O O Hf Hf Hf Hf O O O O Hf O Hf O O Hf O O B O O O B Sc O O Sc B O O O Sc O B O O Sc O", "tags": "01001111001000010100011011110001001000001110110010001011111100011010110121211222221112211222122211121112112111222212111121112122211212222221211111111111111111111111", "positions_angstrom": [[7.958, 3.794, 7.822], [6.117, 8.568, 10.247], [5.118, 6.359, 5.522], [9.864, 5.05, 6.272], [2.873, 9.77, 9.682], [2.314, 0.734, 10.048], [3.095, 4.612, 11.216], [6.521, 10.21, 12.249], [9.252, 0.925, 7.974], [0.346, 1.408, 5.841], [4.642, 4.411, 11.691], [6.62, 9.999, 7.836], [1.799, 3.466, 8.785], [5.679, 4.941, 7.611], [5.818, 0.955, 5.663], [1.867, 7.502, 11.327], [1.825, 1.175, 6.518], [6.075, 8.698, 11.88], [1.164, 7.209, 6.729], [4.845, 2.131, 6.214], [5.746, 4.946, 5.978], [6.371, 3.686, 9.856], [6.435, 2.332, 11.968], [1.703, 10.051, 6.524], [0.901, 1.36, 10.536], [2.084, 5.103, 16.142], [7.948, 6.328, 11.941], [9.281, 6.151, 12.842], [5.318, 7.782, 7.852], [0.31, 5.913, 7.303], [3.46, 8.271, 6.177], [0.707, 2.834, 9.883], [8.858, 8.914, 9.003], [5.643, 9.071, 8.785], [4.059, 6.693, 14.448], [2.117, 8.838, 8.603], [7.311, 4.863, 5.514], [4.976, 3.59, 5.462], [1.847, 2.175, 7.806], [2.095, 8.552, 7.004], [9.546, 7.511, 9.623], [6.49, 10.746, 15.521], [7.737, 0.69, 10.156], [9.296, 1.217, 6.344], [2.087, 7.592, 12.963], [3.042, 3.85, 9.744], [4.357, 10.012, 9.103], [9.771, 6.56, 8.329], [8.422, 6.715, 10.453], [6.4, 3.652, 8.295], [5.002, 7.804, 6.252], [8.697, 2.614, 5.768], [0.379, 7.614, 10.612], [8.28, 0.032, 5.795], [10.294, 0.242, 10.174], [8.691, 1.17, 12.56], [2.643, 6.152, 10.856], [8.962, 0.037, 9.287], [7.327, 0.996, 11.709], [2.694, 8.845, 10.964], [6.719, 10.214, 6.199], [3.318, 1.574, 5.94], [5.481, 2.404, 7.724], [0.835, 1.441, 12.15], [10.138, 1.336, 13.216], [8.514, 4.124, 6.326], [4.648, 8.419, 12.556], [6.064, 8.851, 5.574], [6.12, 3.837, 11.419], [7.071, 7.574, 12.476], [1.253, 4.799, 8.036], [3.536, 8.009, 13.65], [6.295, 2.799, 21.475], [7.896, 9.49, 19.373], [7.759, 2.796, 22.868], [8.353, 9.448, 14.599], [10.324, 4.473, 19.628], [1.041, 6.299, 21.478], [1.042, 9.804, 21.475], [1.044, 2.802, 21.485], [9.017, 9.812, 21.277], [3.806, 8.053, 23.234], [1.904, 2.086, 15.268], [9.429, 6.183, 16.996], [6.167, 5.585, 16.701], [6.612, 4.545, 23.297], [3.769, 9.813, 21.278], [4.18, 5.462, 15.941], [5.195, 2.276, 17.499], [3.804, 4.551, 23.244], [5.182, 8.047, 21.768], [7.764, 6.296, 22.866], [10.478, 1.132, 19.664], [1.367, 8.052, 23.287], [9.02, 2.8, 21.286], [5.176, 1.049, 21.767], [7.948, 4.809, 16.588], [2.683, 2.649, 17.791], [4.077, 6.253, 17.858], [10.426, 1.052, 21.77], [6.23, 9.868, 18.279], [0.147, 1.465, 16.072], [4.242, 9.707, 18.918], [6.617, 8.047, 23.293], [2.867, 6.678, 19.315], [6.821, 1.181, 17.314], [7.764, 9.801, 22.864], [4.078, 2.984, 19.167], [1.048, 10.615, 17.128], [7.804, 1.195, 19.167], [2.514, 6.299, 22.864], [6.291, 9.798, 21.478], [2.512, 2.8, 22.872], [9.052, 4.551, 23.241], [3.695, 10.018, 16.936], [1.36, 1.049, 23.296], [4.114, 3.642, 15.25], [2.669, 4.606, 19.471], [2.396, 8.772, 19.131], [7.966, 4.899, 18.779], [9.051, 1.049, 23.242], [10.293, 8.096, 19.746], [5.318, 4.505, 19.658], [9.466, 6.341, 19.064], [6.609, 1.049, 23.293], [4.585, 1.039, 19.695], [3.802, 1.052, 23.24], [1.363, 4.553, 23.299], [10.429, 8.052, 21.765], [8.998, 2.84, 19.048], [0.573, 9.881, 18.857], [10.428, 4.549, 21.773], [8.421, 4.904, 14.686], [9.019, 6.302, 21.281], [9.056, 8.053, 23.234], [3.771, 6.297, 21.281], [2.513, 9.804, 22.862], [3.769, 2.804, 21.286], [5.176, 4.546, 21.772], [7.151, 4.93, 11.991], [6.293, 6.295, 21.482], [0.768, 6.791, 16.1], [4.887, 7.893, 19.646], [7.818, 2.95, 17.254], [7.801, 10.489, 15.295], [3.392, 9.27, 14.693], [-0.134, 8.272, 15.084], [10.347, 2.915, 17.459], [9.732, 9.346, 14.628], [6.081, 6.165, 18.788], [9.248, 9.612, 18.063], [-0.05, 10.525, 14.224], [3.657, 1.913, 16.149], [9.445, 5.486, 14.015], [1.086, 6.368, 18.228], [8.655, 0.825, 16.033], [7.661, 7.491, 19.128], [1.374, 4.21, 18.043], [2.192, 4.086, 12.437], [3.103, 9.11, 16.041], [10.243, 2.606, 14.211], [2.344, 8.037, 16.405], [1.605, 3.846, 14.276], [0.227, 5.451, 14.552]]}, "run_times": ["melt and quench of 2 cells with the learned potential PET-MAD, 64 runs (164 atoms): 2,344 to 6,112 s each on 4 vCPUs (AMD EPYC, Intel Xeon).", "r²SCAN relaxation, 128 runs (164 atoms): 100 to 1,274 s each on 16 vCPUs (AMD EPYC, Intel Xeon).", "HSE06 single point, 4 runs (164 atoms): 484 to 896 s each on 16 vCPUs (AMD EPYC, Intel Xeon)."]}